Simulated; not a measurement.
{"formula": "CrBr2", "space_group": "C2/m", "property": "infrared spectrum", "method": {"name": "r²SCAN+U+rVV10 (U = 1 eV on Cr), from the harmonic vibrations at Γ and the Born charges, with those charges from Berry phases, and with the electronic permittivity in HSE06", "program": "dft", "known_error": "In our tests of r²SCAN on 200 measured infrared and Raman lines of 41 crystals, half of the frequencies were within 1.6% and nine in ten within 7%, soft ones worst, but no intensity was compared with a measurement; none of those tests was on a magnet."}, "notes": ["In our tests HSE06's electronic permittivity was 5% below the measured one in MnO, and 7 to 25% below PBEsol+U's in four oxides.", "The magnetic order has less symmetry than the atoms, and the modes are averaged over its domains, so any splitting that it causes is left out.", "The lines are at their harmonic, transverse frequencies. Stability away from Γ wasn't calculated. Intensities are areas, averaged over directions and for a mole of the formula as it's written. A relative one has the largest as 100, and is null where symmetry forbids the line. Brackets give the direction of the field that is absorbed. Only the main shares of the kinetic energy are given. A line with no motion named may still stretch bonds.", "The remaining notes are on the crystal's structure and ground state.", "In our tests on five chlorides and bromides, the gap in r²SCAN with a U was up to 1.5 eV too narrow.", "r²SCAN+U+rVV10 can choose the wrong magnetic order, or give one to a crystal that really has none."], "caution": "The crystal's structure or ground state is in some doubt; see the notes after the results.", "values": {"infrared_active_lines": 3, "strongest_line_cm-1": 240, "its_intensity_km_per_mol": 146, "total_intensity_km_per_mol": 268, "highest_polar_longitudinal_frequency_cm-1": 292, "lines": [{"frequency_cm-1": 73, "symmetry": "Ag", "relative_intensity": null, "raman_active": true, "kinetic_energy": "Br 100%"}, {"frequency_cm-1": 99, "symmetry": "Bu (⊥ b)", "relative_intensity": 51, "raman_active": false, "kinetic_energy": "Cr 75%, Br 25%", "motion": "stretches Cr–Br"}, {"frequency_cm-1": 123, "symmetry": "Bg", "relative_intensity": null, "raman_active": true, "kinetic_energy": "Br 100%"}, {"frequency_cm-1": 166, "symmetry": "Ag", "relative_intensity": null, "raman_active": true, "kinetic_energy": "Br 100%"}, {"frequency_cm-1": 240, "symmetry": "Au (∥ b)", "relative_intensity": 100, "raman_active": false, "kinetic_energy": "Cr 75%, Br 25%", "motion": "stretches Cr–Br"}, {"frequency_cm-1": 277, "symmetry": "Bu (⊥ b)", "relative_intensity": 33, "raman_active": false, "kinetic_energy": "Cr 75%, Br 25%", "motion": "stretches Cr–Br"}]}, "structure": {"cell": {"a": 7.079, "b": 3.64, "c": 6.236, "beta": 94.62}, "sites": [["Cr", "2a", 0, 0, 0], ["Br", "4i", 0.3511, 0, 0.756]], "relaxed_in": "r²SCAN+U+rVV10 (U = 1 eV on Cr)", "starting_structure": "a calculated one from the Materials Project"}, "ground_state": {"method": "r²SCAN+U+rVV10", "program": "dft", "energy_above_hull_meV_per_atom": 0, "magnetic_order": "antiferromagnetic"}, "notes_on_the_results": {"notes": ["By symmetry, the optical modes are 2Ag + Bg, seen in Raman spectra alone; and Au + 2Bu, seen in infrared spectra alone.", "The Born charges, as means over directions and each element's atoms, are 1.82 for Cr and −0.91 for Br.", "The remaining notes are on the crystal's structure and ground state.", "The lowest calculated mixture of competing phases rests on the fitted energy of Cr, with which that metal's compounds are usually off by 0.1 eV for each of its atoms, and seldom by over 0.3. Alloys and other metal-rich compounds of Cr are left out in r²SCAN+U+rVV10, and one of them might lower the mixture.", "In its magnetic order, a distortion shifts atoms by up to 0.02 Å, which is averaged out in the structure that is given."]}, "run_times": {"this_property": ["r²SCAN+U+rVV10 finite-difference Γ-point phonons with their ground state (12 atoms, 48 k-points, spin-polarised): 16 min on 16 vCPUs (AMD EPYC).", "r²SCAN+U+rVV10 single point with Berry-phase polarisation, 19 runs (12 atoms, 80 k-points, spin-polarised): 40 s to 3.0 min each on 16 vCPUs, summing to 23 min.", "HSE06 single point (12 atoms, 18 k-points, spin-polarised): 2.6 min on 16 vCPUs (AMD EPYC).", "HSE06 DFPT permittivity and Born charges with their ground state (12 atoms, 18 k-points, 32-point k-mesh for the field's response in a reduced basis, 2×2×2 k-mesh for the exact exchange in that response, spin-polarised): 1.8 h on 32 vCPUs (Intel Xeon).", "Together these used 68 vCPU-hours."]}}